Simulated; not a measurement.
{"formula": "NdN", "space_group": "Fm-3m", "property": "relaxed structure and ground state", "method": {"name": "BEEF-vdW", "program": "VASP 6.6.1", "in_general": "The crystal is relaxed with density functional theory in VASP, a plane-wave PAW code, using BEEF-vdW, a nonlocal van der Waals functional that was trained on molecules, solids and surfaces, with spin. DFT starts from a learned potential's guess (PET-MAD or PET-OMat) where that lies near the starting structure, and from the starting structure too where the guess goes far. A few collinear magnetic orders are tried wherever a moment survives, and the relaxation keeps the starting symmetry unless such an order lowers it. All this is at 0 K, for perfectly ordered crystals, without zero-point energy, spin–orbit coupling or a Hubbard U. VASP gives the energies, forces and stresses, and our own optimiser moves the atoms and the cell, with the stress corrected for the finite cutoff.", "caveats": ["Holding 4f in the core can leave false steps in formation energy against La and Lu, which keep it in the valence. We haven't measured them in BEEF-vdW. A frozen 4f shell overstates the lanthanides' contraction. In our r²SCAN tests against measured cells, insulators' volumes were typically 2% too large with Pr or Nd and 1 to 2% too small with Dy to Tm, against 0.5% too large with Y, La or Lu.", "Our PAW files hold the 4f electrons of Nd in the core, as those of a trivalent ion, so its 4f moments and levels are left out unless a method treats that shell by name."]}, "notes": ["Nd is calculated as trivalent, with its 4f electrons held in the core, so their moment and levels are left out.", "Holding 4f in the core can leave false steps in formation energy against La and Lu, which keep it in the valence. We haven't measured them in BEEF-vdW. A frozen 4f shell overstates the lanthanides' contraction. In our r²SCAN tests against measured cells, insulators' volumes were typically 2% too large with Pr or Nd and 1 to 2% too small with Dy to Tm, against 0.5% too large with Y, La or Lu."], "values": {"volume_Å3_per_atom": 17.35, "density_g_per_cm3": 7.57, "formation_energy_eV_per_atom": -1.332, "band_gap_eV": 0.0, "magnetic_order_without_4f_moments": "none"}, "structure": {"cell": {"a": 5.178}, "sites": [["Nd", "4a", 0, 0, 0], ["N", "4b", 0.5, 0.5, 0.5]], "relaxed_in": "BEEF-vdW", "starting_structure": "a measured one from the Crystallography Open Database", "before_relaxation": {"space_group": "Fm-3m", "cell": {"a": 5.132}, "sites": [["Nd", "4a", 0, 0, 0], ["N", "4b", 0.5, 0.5, 0.5]]}}, "measured": ["Measured at an unlisted temperature: a = 5.132 Å (Monatshefte für Chemie 111, 945, 1980; COD 1537963). The relaxed volume is 2.7% larger."], "notes_on_the_results": {"notes": ["Relaxed NdN: space group Fm-3m, 2 atoms in the primitive cell, 17.35 Å³ per atom, 7.57 g/cm³", "Neighbours: Nd has 6 N at 2.59 Å and 12 Nd at 3.66 Å [NdN₆ octahedron]. N has 6 Nd at 2.59 Å.", "Formation energy: −1.332 eV per atom, from double hcp Nd (space group P6_3/mmc) and N₂ molecules.", "Magnetism: no moments. No lower state came from starting with parallel spins. Nd's 4f moment is left out, since its 4f electrons are held in the core.", "Band gap (BEEF-vdW): none, as the valence and conduction bands overlap, by at least 0.05 eV. The density of states at the Fermi level, averaged over about 0.1 eV, is 0.02 per eV per atom."]}, "run_times": {"this_calculation": ["VASP, BEEF-vdW single point, 3 runs (2 atoms, light settings): from 9 s (5×5×5 k-mesh, spin-polarised) to 20 s (11×11×11 k-mesh, spin-polarised) on 16 vCPUs (AMD EPYC), summing to 40 s.", "The learned potential PET-OMat, finite-difference Hessian to precondition DFT's relaxation, 2 runs (2 atoms): 11 to 12 s each on 4 vCPUs (AMD EPYC).", "VASP, BEEF-vdW relaxation, 2 runs (2 atoms, 3 steps): 39 s (11×11×11 k-mesh) and 44 s (15×15×15 k-mesh) on 16 vCPUs (AMD EPYC).", "VASP, BEEF-vdW single point with band energies (2 atoms, 11×11×11 k-mesh, bands at 441 k-points): 34 s on 16 vCPUs (Intel Xeon).", "Together these used 43 vCPU-minutes."]}}